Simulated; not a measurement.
{"formula": "FeIr3", "space_group": "Pm-3m", "property": "phonon spectrum", "method": {"name": "harmonic phonons by finite displacements in r²SCAN", "program": "The DFT code for the forces and phonopy 4.13 for the interpolation, with our own scripts for the force constants and sums", "known_error": "In our tests on crystals that r²SCAN makes magnetic metals, the highest optical frequency at Γ, without any longitudinal shift, was typically 4% from the measured one and at worst 19% (12 crystals), but it gave a stable ferromagnet (hcp Co) a large imaginary mode in two programs."}, "notes": ["The force constants are from frozen waves at 7 distinct wavevectors, on a superlattice that is at least 10 Å across.", "Its magnetic state has less symmetry than its space group, as has any distortion that comes with it, which can split modes, and where it makes two kinds of one named point, the softer is listed.", "The electrons are smeared by 0.15 eV, which weakens any anomaly that comes from the Fermi surface.", "The sums over the modes are given whether or not the crystal survives to each temperature, and leave out anharmonicity, thermal expansion, the electrons' part and the spins' part.", "The k-points can move a metal's low modes far: in our tests a denser mesh raised one by half in one metal, and made a large imaginary one real in another.", "An instability that the Fermi surface causes between the calculated wavevectors could be missed, as could a weak one to a uniform strain.", "The Debye temperature is that of a Debye spectrum with the same mean frequency, and can lie far from the usual one, which rests on the sound waves.", "The dispersion's lines are in the reciprocal axes of the conventional cell, and run from Γ up to the wave that doubles the primitive cell. A point with * is interpolated, which is least sure for the lowest branches, and can make a real mode imaginary. The moments make some equivalent directions unlike. Each line is only one of those, and its indices don't say which.", "The values leave out spin–orbit coupling.", "The remaining notes are on the crystal's structure and ground state.", "A real form can lie above another if it is made at high pressure or temperature. DFT can also misrank two forms, as r²SCAN puts rutile above anatase, and hcp Co above bcc.", "r²SCAN puts the magnetic metals Cr, Fe and Co too low in energy beside many of their compounds, so one that has been made can seem unstable, most of all where that element is among its competing phases.", "r²SCAN can give a metal moments that are too large, or that the real one lacks, and can choose the wrong order."], "caution": "The crystal's structure or ground state is in some doubt; see the notes after the results.", "structure": {"cell": {"a": 3.806}, "sites": [["Fe", "1a", 0, 0, 0], ["Ir", "3c", 0, 0.5, 0.5]], "relaxed_in": "r²SCAN", "starting_structure": "a calculated one from the Materials Project"}, "values": {"has_imaginary_modes": false, "highest_frequency_cm-1": 231, "optical_frequencies_at_gamma_cm-1": [102, 102, 113, 161, 163, 163, 182, 182, 199], "frequencies_at_zone_boundary_cm-1": {"M": [63, 124, 125, 130, 133, 137, 154, 157, 198, 211, 213, 221], "R": [75, 75, 86, 92, 96, 126, 134, 134, 195, 195, 213, 228], "X": [85, 92, 116, 122, 129, 144, 160, 163, 176, 192, 209, 231]}, "dispersion_cm-1": {"(ζ, 0, 0)": {"ζ = 0": [0, 0, 0, 102, 102, 113, 161, 163, 163, 182, 182, 199], "ζ = 1/8*": [33, 33, 54, 104, 107, 114, 161, 164, 166, 186, 189, 198], "ζ = 1/4*": [61, 62, 100, 110, 116, 117, 162, 163, 172, 195, 196, 206], "ζ = 3/8*": [79, 83, 117, 118, 125, 133, 161, 163, 176, 193, 205, 224], "ζ = 1/2": [85, 92, 116, 122, 129, 144, 160, 163, 176, 192, 209, 231]}, "(ζ, ζ, 0)": {"ζ = 0": [0, 0, 0, 102, 102, 113, 161, 163, 163, 182, 182, 199], "ζ = 1/8*": [36, 46, 77, 107, 111, 115, 161, 161, 170, 185, 197, 198], "ζ = 1/4*": [66, 87, 113, 114, 121, 138, 153, 162, 183, 193, 197, 219], "ζ = 3/8*": [78, 117, 119, 126, 128, 139, 150, 158, 195, 199, 201, 212], "ζ = 1/2": [72, 126, 130, 130, 131, 131, 149, 153, 201, 201, 201, 204]}, "(ζ, ζ, ζ)": {"ζ = 0": [0, 0, 0, 102, 102, 113, 161, 163, 163, 182, 182, 199], "ζ = 1/8*": [45, 45, 96, 106, 113, 120, 161, 162, 172, 186, 197, 202], "ζ = 1/4": [69, 73, 102, 129, 134, 146, 147, 151, 192, 193, 202, 222], "ζ = 3/8*": [78, 82, 90, 116, 116, 131, 136, 146, 194, 206, 212, 219], "ζ = 1/2": [75, 75, 86, 92, 96, 126, 134, 134, 195, 195, 213, 228]}}, "density_of_states": {"bin_width_cm-1": 20, "percent_of_modes": [0, 0, 1, 6, 9, 13, 17, 16, 5, 14, 15, 3]}, "mean_frequency_cm-1": 147, "mean_frequency_by_element_cm-1": {"Fe": 197, "Ir": 131}, "debye_temperature_of_the_mean_frequency_K": 283, "widest_gap_cm-1": 0, "zero_point_energy_meV_per_atom": 27.4, "vibrational_free_energy_meV_per_atom": {"50 K": 27, "100 K": 23, "200 K": 3, "298 K": -29, "600 K": -169, "1000 K": -415}, "vibrational_entropy_J_per_K_mol_atoms": {"50 K": 3.2, "100 K": 12.0, "200 K": 26.1, "298 K": 35.4, "600 K": 52.4, "1000 K": 65.1}, "isochoric_heat_capacity_J_per_K_mol_atoms": {"50 K": 7.8, "100 K": 17.3, "200 K": 22.6, "298 K": 23.8, "600 K": 24.7, "1000 K": 24.8}, "isochoric_specific_heat_at_298_K_J_per_g_K": 0.151, "mean_on_site_force_constant_N_per_m": {"Fe": 131, "Ir": 209}, "rms_displacement_along_one_axis_at_298_K_Å": {"Fe": 0.064, "Ir": 0.056}, "rms_displacement_along_one_axis_at_0_K_Å": {"Fe": 0.04, "Ir": 0.027}}, "ground_state": {"method": "r²SCAN", "program": "dft", "energy_above_hull_meV_per_atom": 31, "magnetic_order": "antiferromagnetic"}, "notes_on_the_results": {"notes": ["The zone's boundary is listed only where a wave doubles the cell. The softest mode there has 100% of its kinetic energy on Ir. Ir moves furthest.", "The spectrum has no gap wider than 6 cm⁻¹.", "The forces are those of its calculated antiferromagnetic order at 0 K.", "The remaining notes are on the crystal's structure and ground state.", "Another structure of this formula, one from the Materials Project in space group I4/mmm, lies 16 meV per atom below the crystal.", "In its magnetic order, a distortion strains the crystal by up to 0.6%, which is averaged out in the structure that is given."]}, "run_times": {"this_property": ["r²SCAN single point, 17 runs (spin-polarised): from 21 s (8 atoms, 1,536 k-points) to 4.2 min (16 atoms, 768 k-points) on 16 vCPUs, summing to 41 min.", "r²SCAN single point, 4 runs (32 atoms, 384 k-points, spin-polarised): 6.0 to 9.3 min each on 32 vCPUs (AMD EPYC), summing to 30 min.", "phonopy, phonon spectrum and thermal properties from given force constants (4 atoms): 1 s on 4 vCPUs (AMD EPYC).", "phonopy, phonon density of states from given force constants (4 atoms): 1 s on 4 vCPUs (AMD EPYC).", "phonopy, phonon dispersion from given force constants (4 atoms): 1 s on 4 vCPUs (AMD EPYC).", "Together these used 27 vCPU-hours."]}}